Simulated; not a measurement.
{"formula": "Tl3Mn2ZrSe6", "space_group": "C2/m", "property": "Bader charges", "method": {"name": "r²SCAN+rVV10, with Bader's analysis of the density", "program": "our DFT code", "known_error": "In our tests on over 100 crystals, our DFT code's and VASP's mean charges of an element differed by 0.01 e in the median, and by about 0.3 e at most, in perchlorates, where our DFT code's match a calculation with all the electrons."}, "notes": ["A Bader charge is not an oxidation state: in a salt it's usually smaller, and in an alloy it also counts how the atoms share the space.", "Our own script averages the atoms' charges, and gives any maximum of the density on a bond between two like atoms of a non-metal or metalloid to those atoms.", "Electrons between the atoms, as in an electride, count as an atom's unless the density has a maximum there.", "The values leave out spin–orbit coupling.", "The remaining notes are on the crystal's structure and ground state.", "Without a U, r²SCAN+rVV10 can turn an insulating sulfide or selenide with moments into a metal, as r²SCAN did GaV₄S₈ in our tests, though most such metals had no gap in HSE06 either.", "r²SCAN+rVV10 can give a metal moments that are too large, or that the real one lacks, and can choose the wrong order."], "structure": {"cell": {"a": 6.749, "b": 11.699, "c": 7.839, "beta": 106.58}, "sites": [["Tl", "2a", 0, 0, 0], ["Tl", "4g", 0, 0.3364, 0], ["Mn", "4h", 0, 0.1672, 0.5], ["Zr", "2d", 0, 0.5, 0.5], ["Se", "4i", 0.2286, 0, 0.6948], ["Se", "8j", 0.2332, 0.3319, 0.6962]], "relaxed_in": "r²SCAN+rVV10", "starting_structure": "a calculated one from the Alexandria database"}, "values": {"mean_charges_e": {"Tl": 0.55, "Mn": 1.19, "Zr": 2.05, "Se": -1.01}, "mean_basin_volumes_Å3": {"Tl": 28.0, "Mn": 12.2, "Zr": 13.7, "Se": 29.1}}, "ground_state": {"method": "r²SCAN+rVV10", "program": "our DFT code", "energy_above_hull_meV_per_atom": 20, "magnetic_order": "ferromagnetic"}, "notes_on_the_results": {"notes": ["The remaining notes are on the crystal's structure and ground state.", "The ground state's Fermi level lies about 0.6 eV below a gap of about 0.5 eV, with 1 hole between them for every 12 atoms."]}, "run_times": {"this_property": ["Our DFT code, r²SCAN+rVV10 single point with Bader charges (12 atoms, 384 k-points, spin-polarised): 5.0 min on 16 vCPUs (Intel Xeon)."]}}